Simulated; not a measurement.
{"formula": "PbTeF6", "space_group": "P2_1/c", "property": "refractive index and optical absorption", "method": {"name": "r²SCAN by independent particles, moved to HSE06's gap, without excitons, local fields, phonons or spin–orbit coupling", "program": "dft", "known_error": "In our tests on 54 crystals with direct gaps over 1.2 eV, it missed the refractive index measured below the gap by 3% on average, while Abbe numbers were about a quarter too high, and absorption near the edge was often only half the measured."}, "notes": ["If p, d or f levels of Pb and Te form a band edge, spin–orbit coupling mixes them, which can brighten a weak or forbidden transition, though not one that parity forbids, and can shrink the spread between polarisations.", "The onsets share the error of HSE06's gap. In our tests on ten halides of Tl or Pb, HSE06 without spin–orbit coupling missed the measured gap by 0.3 eV on average, either way.", "In our tests on five halides of Tl or Pb, HSE06's gap with the coupling was 0.4 to 1.0 eV narrower than the measured one.", "Coordinates of k are in the reciprocal axes of the conventional cell.", "The remaining notes are on the crystal's structure and ground state.", "Without spin–orbit coupling, the gap in r²SCAN of a halide of Tl or Pb is typically about 10% too narrow.", "With spin–orbit coupling a gap in r²SCAN is usually too narrow, so it needn't be nearer the real one than the gap without."], "caution": "Some of these results are doubtful; see the notes after them.", "values": {"refractive_index_at_long_wavelengths": 1.72, "electronic_permittivity": 2.96, "refractive_index_at_589_nm": 1.75, "refractive_index_at_589_nm_by_polarisation": {"at 32° from c": 1.71, "along b": 1.76, "at 44° from a": 1.78}, "birefringence_at_long_wavelengths": 0.066, "birefringence_at_589_nm": 0.072, "abbe_number": 39, "onset_of_direct_absorption_at_1_per_μm_eV": 6.17, "onset_above_band_gap_eV": 0.12, "onset_of_direct_absorption_at_10_per_μm_eV": 6.46, "direct_absorption_at_589_nm_per_μm": 0, "efficiency_of_an_ideal_solar_cell_0.5_μm_thick_by_direct_absorption_percent": 0.0}, "structure": {"cell": {"a": 4.616, "b": 12.815, "c": 8.469, "beta": 101.8}, "sites": [["Pb", "4e", 0.145, 0.0047, 0.3034], ["Te", "4e", 0.4387, 0.7247, 0.5327], ["F", "4e", 0.1803, 0.6034, 0.4621], ["F", "4e", 0.2002, 0.1821, 0.4401], ["F", "4e", 0.244, 0.6888, 0.8367], ["F", "4e", 0.2795, 0.5323, 0.0833], ["F", "4e", 0.3045, 0.1201, 0.8397], ["F", "4e", 0.3822, 0.1726, 0.1333]], "relaxed_in": "r²SCAN", "starting_structure": "a calculated one from the Materials Project"}, "ground_state": {"method": "r²SCAN", "program": "dft", "energy_above_hull_meV_per_atom": 0, "magnetic_order": "none"}, "notes_on_the_results": {"notes": ["Every transition is moved up by 0.83 eV, which makes the least direct gap 6.08 eV, as in HSE06. The band gap in HSE06 is 6.05 eV, and without phonons nothing is absorbed between the two.", "The transition across r²SCAN's least direct gap, at a point near k = (0.46, 0, −0.07), is forbidden or nearly so: its Kane energy 2|p|²/m is under 0.01 eV. The first transition at that point whose mean Kane energy is 1 eV or more lies 0.63 eV higher.", "Some polarisation reaches 1 per μm at 6.11 eV, and at 6.25 eV all of them do, a spread of 0.14 eV. The first polarisation lies at 40° from c and the last along b, 90° apart.", "Up to 13 eV, the mean ε₂, smoothed by 0.1 eV, has peaks of 4.7 at 7.0 eV and 3.5 at 8.9 eV.", "Spin–orbit coupling, which is left out, narrows the least direct gap by 0.50 eV, and may move the onsets by as much.", "The remaining notes are on the crystal's structure and ground state.", "The ground state's band edges weren't searched for again with spin–orbit coupling, so its gap with that may be too wide."]}, "run_times": {"this_property": ["HSE06 single point with band energies (32 atoms, 12 k-points, bands at 9 k-points): 39 s on 16 vCPUs (AMD EPYC).", "r²SCAN single point with independent-particle optics (32 atoms, 48 k-points, 24-point k-mesh for the optics, 246 bands, k·p interpolation between the k-points): 47 s on 16 vCPUs (AMD EPYC).", "r²SCAN single point with independent-particle optics (32 atoms, 48 k-points, 1 k-point for the optics, 63 empty bands): 22 s on 16 vCPUs (AMD EPYC).", "Together these used 29 vCPU-minutes."]}}